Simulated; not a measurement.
{"formula": "GdCuO3", "space_group": "R-3c", "property": "magnetic ordering temperature, exchange couplings and magnons", "method": {"name": "r²SCAN linear response, with a classical Monte Carlo", "program": "The DFT code and UppASD 6.0.2"}, "notes": ["The spins are turned slightly, with all the electrons free to relax, and the energy is mapped on E = −Σ J e·e over pairs of unit vectors, so a positive J favours parallel spins.", "The Curie–Weiss temperature is much rougher than an ordering temperature, and can have the wrong sign where couplings compete.", "A coupling's neighbours are the number of such pairs that an atom of its first site has, on average.", "The remaining notes are on the crystal's structure and ground state.", "r²SCAN can choose the wrong magnetic order, or give one to a crystal that really has none."], "caution": "Some of these results are doubtful; see the notes after them.", "structure": {"cell": {"a": 5.44, "c": 12.682}, "sites": [["Gd", "6a", 0, 0, 0.25], ["Cu", "6b", 0, 0, 0], ["O", "18e", 0.4195, 0, 0.25]], "relaxed_in": "r²SCAN", "starting_structure": "a calculated one from the Alexandria database"}, "values": {"neel_temperature_K": 765, "mean_field_temperature_K": 985, "curie_weiss_temperature_K": -29, "model_keeps_the_order": true, "magnon_bandwidth_meV": 512, "mean_spins_with_what_they_induce_μB": {"Gd": 6.99, "Cu": 1.12}, "chief_couplings": [{"pair": "Gd–Cu", "distance_Å": 3.17, "neighbours": 2, "spins": "half opposed", "J_meV": -0.23}, {"pair": "Gd–Cu", "distance_Å": 3.31, "neighbours": 6, "spins": "half opposed", "J_meV": -0.23}, {"pair": "Gd–Gd", "distance_Å": 3.79, "neighbours": 6, "spins": "opposed", "J_meV": -0.31}, {"pair": "Cu–Cu", "distance_Å": 3.79, "neighbours": 6, "spins": "opposed", "J_meV": -37.7}, {"pair": "Cu–Cu", "distance_Å": 5.27, "neighbours": 6, "spins": "parallel", "J_meV": -1.2}, {"pair": "Cu–Cu", "distance_Å": 7.57, "neighbours": 6, "spins": "parallel", "J_meV": 5.0}]}, "ground_state": {"method": "r²SCAN", "program": "dft", "energy_above_hull_meV_per_atom": 44, "magnetic_order": "antiferromagnetic"}, "notes_on_the_results": {"notes": ["In this calculation it is an insulator.", "All of one atom's couplings add up to: Gd +2.23, Cu +255 meV. In such a sum each counts as positive where it favours this order. The model fades them out between 7 and 14 Å, and each sum is of the faded ones, though the chief couplings are given whole. In the model, parallel spins lie 118 meV per spin above this order, with the structure held.", "This order isn't quite stable in the model, but cooling it in UppASD finds nothing that is lower by a thousandth of its energy.", "The magnons are from linear spin-wave theory without anisotropy, and a softer mode lies below the long waves, so no speed is given for them.", "The response is on a k-mesh of 343 points, with a smearing of 0.05 eV.", "With the same couplings, quantum spins that all had one S would have mean-field and Curie–Weiss temperatures (S + 1)/S times as large as these classical ones. But the model's moments differ in size, and if the real spins do too, no such factor holds.", "On Cu, r²SCAN's magnons are probably too high, as Sr₂CuO₂Cl₂'s are by nearly half.", "The remaining notes are on the crystal's structure and ground state.", "Another structure of this formula, one built by analogy in space group Pnma, lies 16 meV per atom below the crystal.", "Without a U, the gap in r²SCAN of a compound with moments on an open d shell can be several times too narrow."]}, "run_times": {"this_property": ["r²SCAN single point (10 atoms, 5×5×5 k-mesh, spin-polarised, light settings): 7 s on 4 vCPUs (AMD EPYC).", "r²SCAN single point with exchange couplings (10 atoms, 7×7×7 k-mesh, spin-polarised): 15 min on 4 vCPUs (Intel Xeon).", "UppASD, classical Heisenberg Monte Carlo temperature scan with the model's ground state and spin waves (4 spins and 844 couplings per cell, supercells of some thousands of spins): 4.0 min on 2 vCPUs (AMD EPYC).", "Together these used 70 vCPU-minutes."]}}